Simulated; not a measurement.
{"material": "amorphous Zr₆₇Ni₂₆Al₇", "nominal_atomic_percent": {"Al": 7.0, "Ni": 26.0, "Zr": 67.0}, "how_its_cells_were_made": "The learned potential PET-MAD-S 1.6 cooled 6 melts of about 100 atoms (starting temperature 2100 to 2300 K) at 23 to 25 K/ps, with its pressure corrected to DFT's, to 45% of their starting temperature, and then to 300 K in a few ps. VASP, in r²SCAN at one k-point, without spin, then relaxed each glass's atoms and volume at 0 K. So fast a quench leaves more disorder than a real glass has, and the composition may really crystallise or unmix.", "cell": "Number 5 of 6. One cell's values scatter about the glass's.", "atoms_in_the_cell": {"Al": 6, "Ni": 26, "Zr": 66}, "structure": {"method": "A learned potential's quench, relaxed in r²SCAN by VASP.", "cubic_cell_side_angstrom": 12.342, "positions_angstrom": {"Al": [[7.04, 5.3, 7.23], [3.76, 9.04, 6.19], [2.49, 11.5, 5.79], [6.97, 7.69, 10.43], [0.68, 3.86, 5.93], [11.62, 7.93, 6.65]], "Ni": [[1.54, 12.26, 7.93], [4.8, 8.21, 11.84], [7.0, 0.1, 5.37], [0.06, 6.8, 11.79], [4.96, 11.07, 5.62], [3.73, 8.03, 3.89], [1.19, 6.78, 8.51], [7.05, 7.84, 0.56], [1.2, 2.56, 0.7], [9.68, 2.42, 9.37], [5.35, 9.02, 1.88], [3.5, 7.26, 7.99], [1.82, 5.31, 0.75], [1.65, 1.61, 5.96], [9.73, 0.02, 10.67], [4.87, 2.82, 9.56], [4.93, 4.04, 7.31], [1.33, 9.99, 1.56], [3.83, 11.06, 7.82], [1.37, 6.5, 3.2], [10.79, 9.84, 7.81], [6.96, 4.29, 1.91], [3.6, 5.64, 3.62], [2.52, 11.15, 9.95], [8.38, 2.12, 5.13], [6.25, 0.41, 0.19]], "Zr": [[1.15, 9.07, 4.42], [5.11, 5.8, 9.32], [9.6, 7.86, 11.77], [4.85, 6.42, 5.79], [11.65, 5.31, 7.79], [10.44, 8.94, 4.27], [0.56, 4.33, 10.5], [6.67, 2.19, 7.11], [12.03, 7.93, 1.72], [4.71, 0.27, 10.36], [8.33, 6.82, 5.32], [3.35, 10.62, 3.13], [1.19, 9.4, 11.37], [7.58, 0.95, 9.98], [6.45, 8.34, 7.52], [9.37, 0.46, 7.43], [1.49, 0.78, 3.53], [1.21, 3.82, 2.99], [8.82, 10.08, 9.47], [9.38, 3.76, 6.81], [7.52, 4.04, 9.68], [9.09, 7.02, 8.37], [2.48, 4.28, 8.3], [1.82, 6.49, 5.88], [4.61, 0.95, 4.55], [5.99, 6.63, 2.73], [6.99, 1.84, 2.73], [11.65, 11.1, 2.86], [8.68, 9.87, 6.4], [6.63, 4.2, 4.6], [1.14, 12.22, 0.41], [5.99, 2.86, 12.11], [9.37, 3.73, 3.23], [9.19, 6.64, 2.47], [2.54, 6.78, 10.68], [5.04, 5.81, 0.04], [4.26, 3.76, 2.22], [10.78, 10.46, 12.27], [1.53, 9.47, 7.97], [3.9, 10.5, 0.16], [11.2, 1.92, 5.09], [6.25, 9.14, 4.53], [12.16, 2.08, 8.07], [8.45, 9.48, 2.07], [6.43, 11.43, 7.77], [1.88, 1.36, 10.11], [2.9, 7.62, 1.48], [10.27, 5.03, 10.46], [8.77, 0.06, 0.85], [11.91, 11.42, 6.13], [11.91, 11.48, 9.5], [9.09, 12.12, 4.12], [6.83, 10.35, 11.76], [8.04, 5.51, 0.02], [11.59, 8.03, 9.59], [3.9, 0.96, 1.39], [3.73, 1.34, 7.58], [6.18, 11.44, 2.55], [3.12, 3.68, 11.58], [3.41, 3.63, 5.29], [4.41, 9.28, 9.57], [11.41, 5.9, 4.42], [8.95, 2.81, 0.0], [11.45, 1.77, 11.35], [11.19, 1.64, 2.1], [11.41, 4.78, 1.01]]}}, "density": {"method": "The volume that VASP's r²SCAN gave after the learned potential's quench.", "known_error": "Against 31 measured amorphous metals it was 3% high on average, and its root-mean-square error in a change was 9%.", "g_per_cm3": 6.81}, "resistivity": {"method": "Calculated by the Kubo–Greenwood formula, in r²SCAN without spin, by our plane-wave PAW DFT code, at 500 eV on a shifted 3×3×3 mesh. The formula's delta function is broadened to a half-width of 0.1 eV at 1/e of its height. The conductivity is averaged over the axes. The structure is VASP's relaxed one, with no thermal motion, so the temperature enters only by the Fermi function. Spin–orbit coupling, localisation beyond the cell, and a real sample's impurities, voids and surfaces are left out.", "known_error": "It narrowly missed our bar on 93 measured amorphous metals with under 40% of Mn, Fe and Co. It was about 10% low on average, and the root-mean-square error of the logarithm was 26% (32% among films), against 53% for one constant. By a split made afterwards, the 71 that are based on transition metals give 21% against 28%, with 83% of clearly different pairs in the right order, where our bar is 85%. All ten that measure over 300 µΩ cm came out at 0.4 to 0.7 of that. Only one of the 93 held nitrogen, and none was a boride or phosphide of an early transition metal.", "at_300_k_microohm_cm": 168.0, "at_other_broadenings_microohm_cm": {"0.05 eV": 166.0, "0.2 eV": 162.0, "0.4 eV": 152.0}, "notes_on_the_results": {"cautions": ["Among the checked alloys that were calculated at 100 to 200 µΩ cm, one constant did as well as this method (22%), so a small difference from another such alloy may not be real."]}}, "density_of_states": {"method": "Our sums over the same levels, in r²SCAN without spin, by our plane-wave PAW DFT code, each broadened by exp(−x²/s²) with s = 0.15 eV, and counting both spins.", "known_error": "It wasn't checked against measurements. A measured Sommerfeld coefficient is larger than the bare one, by the electrons' coupling to vibrations and spins.", "at_the_fermi_level_per_ev_and_atom": 0.95}, "run_times": ["r²SCAN ground state and Kubo–Greenwood sums in our DFT code (98 atoms): 366 s on 16 vCPUs (AMD EPYC)."]}